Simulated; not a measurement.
{"material": "KNbO₃/KTa₀.₅Sb₀.₅O₃ on SrTiO₃(001)", "family": "junctions of perovskite oxides", "design": {"substrate": "SrTiO3", "face": "001", "first": "KNbO3", "second": "KTa0.5Sb0.5O3"}, "junction": "KNbO₃/KTa₀.₅Sb₀.₅O₃ on SrTiO₃(001)", "structure": "perovskite", "substrate": "SrTiO₃", "face": "(001)", "method": {"program": "dft", "version": "0.2.0 for most permittivities and relaxations of superlattices", "settings": "PAW at 520 eV. Each layer is relaxed in r²SCAN as a strained bulk crystal. Its band edges are those of a dielectric-dependent hybrid, which is PBE0 with its share of exact exchange set once to the inverse of the layer's electronic permittivity in r²SCAN. r²SCAN adds the shifts from a finer k-mesh and from spin–orbit coupling. The potentials at the atoms of an r²SCAN superlattice line up the two layers, whose middles are held while the interfaces relax, and the barriers are the mean of its two interfaces'."}, "check_against_measurements": {"summary": "The barrier for holes was compared with five measured junctions (Schafranek et al., 2011; Treske et al., 2015; Baniecki et al., 2017; Kim et al., 2019; Hoffmann et al., 2026), which are too few for a verdict. Two of the five are photoemission values that their authors think 0.3 and 0.4 eV too small, and two more junctions were left out since laboratories disagree. Its mean error was 0.58 eV in a value, more than the measured values' mean size of 0.34 eV, and 0.43 eV in a change between two junctions, which beats predicting no change (0.73 eV) only through one of the five. Two barriers calculated as 1.1 eV were measured as 0.16 and 0.30 eV, and one calculated as −0.54 eV as 0.15 eV. HSE06, which hadn't been chosen beforehand, did better on the same five, with 0.37 eV in a value and 0.16 eV in a change. The barrier for electrons did worse than predicting no change, with a mean error of 1.2 eV on six junctions, whose values were derived from valence offsets and gaps, or from tunnelling fits that their authors call underestimates (Kim et al., 2017 and 2019; Cho et al., 2021). Alloys and the gaps are unchecked.", "properties": {"barrier for holes": {"bar": "missed, with too few cases, an error in a change of 0.43 eV, against a bar of 0.35 and 0.73 for predicting no change, and an error in a value of 0.58 eV, against a bar of 0.17", "least_change_taken_as_resolved": "0.75 eV"}}, "failed": {"barrier for electrons": "an error in a change of 0.83 eV, against a bar of 0.13 and 0.27 for predicting no change"}}, "warnings": "An alloy is one small ordered cell, the interfaces are undoped, and the atoms don't vibrate. Whether a layer could be grown, or would relax its strain, separate or take another structure, is untested. Each bulk layer keeps a centre of inversion, so a ferroelectric is calculated unpolarised. The superlattice's free planes can polarise. In five junctions with a titanate, barring their moves in the plane changed the r²SCAN line-up by up to 0.05 eV. Relaxed in the DFT code's r²SCAN, eleven alloys' lattice constants lay from 0.1% below to 0.8% above the interpolated ones, so an alloy's strains can be out by that much. Two B cations in equal amounts are in rock-salt order, whose gap may be far from a random alloy's. The layers share an AO plane at one interface and a BO₂ plane at the other, and the barriers are the mean of the two. Those planes leave no charge even where the cations' valences differ, so any electron gas is left out.", "definitions": "The barrier for electrons is the second layer's conduction edge less the first's, and that for holes is the first's valence edge less the second's. Of the four methods, the last is the result, and the only one that the check against measurements speaks of. The substrate only sets the lattice in the plane. Strain is positive under tension, against a lattice that in an alloy is interpolated linearly between calculated ones.", "barriers_from_the_first_layer_into_the_second_eV": {"r²SCAN": {"electrons": 1.627, "holes": 0.086}, "HSE06": {"electrons": 1.742, "holes": 0.171}, "dielectric-dependent hybrid": {"electrons": 1.914, "holes": 0.557}, "that hybrid with spin–orbit coupling": {"electrons": 1.94, "holes": 0.56}}, "calculated_alignment": "straddling (type I)", "layers": [{"material": "KNbO₃", "is_an_ordered_model_of_an_alloy": false, "strains_along_the_cell_vectors_in_the_plane_percent": [-2.26, -2.26], "principal_strains_in_the_plane_percent": [-2.26, -2.26], "strain_along_the_growth_percent": 0.91, "mean_bonds_A": {"Nb–O": 1.974}, "mean_B_O_B_angles_degrees": {"in the plane": 179.7, "across the plane": 179.9}, "electronic_permittivity_r2scan": 5.63, "share_of_exact_exchange": 0.178, "orbitals_of_the_edges_r2scan": {"valence": {"O 2p": 0.999}, "conduction": {"Nb 4d": 1.0}}, "gap_eV": {"r²SCAN": 2.002, "HSE06": 2.894, "dielectric-dependent hybrid": 3.028, "that hybrid with spin–orbit coupling": 2.983}, "structure_before_relaxing_A": {"symbols": ["O", "O", "O", "O", "O", "O", "O", "O", "O", "O", "O", "O", "Nb", "Nb", "Nb", "Nb", "K", "K", "K", "K"], "cell": [[5.524, 0.0, 0.0], [0.0, 5.524, 0.0], [0.0, 0.0, 8.102603]], "positions": [[1.2429, 1.5191, -0.202594], [4.0049, 1.2429, 0.202594], [1.5191, 4.2811, -0.202594], [4.2811, 4.0049, 0.202594], [0.276161, 0.0, 2.025651], [2.485839, 2.762, 2.025651], [1.2429, 1.5191, 4.253895], [4.0049, 1.2429, 3.848708], [1.5191, 4.2811, 4.253895], [4.2811, 4.0049, 3.848708], [-0.276161, 0.0, 6.076952], [3.038161, 2.762, 6.076952], [0.0, 0.0, 0.0], [2.762, 2.762, 0.0], [0.0, 0.0, 4.051302], [2.762, 2.762, 4.051302], [2.762, 0.0, 2.025651], [0.0, 2.762, 2.025651], [2.762, 0.0, 6.076952], [0.0, 2.762, 6.076952]]}, "structure_after_relaxing_A": {"symbols": ["O", "O", "O", "O", "O", "O", "O", "O", "O", "O", "O", "O", "Nb", "Nb", "Nb", "Nb", "K", "K", "K", "K"], "cell": [[5.524, 0.0, 0.0], [0.0, 5.524, 0.0], [0.0, 0.0, 8.064634]], "positions": [[1.378053, 1.383935, 8.0637], [4.140053, 1.378065, 0.000934], [1.383947, 4.145935, 8.0637], [4.145947, 4.140065, 0.000934], [0.001094, 0.00026, 2.016159], [2.760906, 2.76226, 2.016159], [1.378053, 1.383935, 4.033251], [4.140053, 1.378065, 4.031383], [1.383947, 4.145935, 4.033251], [4.145947, 4.140065, 4.031383], [5.522906, -0.00026, 6.048476], [2.763094, 2.76174, 6.048476], [0.0, -0.0, 0.0], [2.762, 2.762, 0.0], [0.0, -0.0, 4.032317], [2.762, 2.762, 4.032317], [2.762119, 2.6e-05, 2.016159], [-0.000119, 2.762026, 2.016159], [2.761881, -2.6e-05, 6.048476], [0.000119, 2.761974, 6.048476]]}}, {"material": "KTa₀.₅Sb₀.₅O₃", "is_an_ordered_model_of_an_alloy": true, "strains_along_the_cell_vectors_in_the_plane_percent": [-1.8, -1.8], "principal_strains_in_the_plane_percent": [-1.8, -1.8], "strain_along_the_growth_percent": 0.59, "mean_bonds_A": {"Ta–O": 1.97, "Sb–O": 1.967}, "mean_B_O_B_angles_degrees": {"in the plane": 179.9, "across the plane": 180.0}, "electronic_permittivity_r2scan": 4.12, "share_of_exact_exchange": 0.243, "orbitals_of_the_edges_r2scan": {"valence": {"O 2p": 1.0}, "conduction": {"O 2s": 0.214, "O 2p": 0.133, "Ta 6s": 0.01, "Ta 5d": 0.263, "Sb 5s": 0.378}}, "gap_eV": {"r²SCAN": 3.715, "HSE06": 4.808, "dielectric-dependent hybrid": 5.498, "that hybrid with spin–orbit coupling": 5.484}, "structure_before_relaxing_A": {"symbols": ["O", "O", "O", "O", "O", "O", "O", "O", "O", "O", "O", "O", "Ta", "Sb", "Sb", "Ta", "K", "K", "K", "K"], "cell": [[5.524, 0.0, 0.0], [0.0, 5.524, 0.0], [0.0, 0.0, 8.040941]], "positions": [[1.2429, 1.5191, -0.201048], [4.0049, 1.2429, 0.201048], [1.5191, 4.2811, -0.201048], [4.2811, 4.0049, 0.201048], [0.276167, 0.0, 2.010235], [2.485833, 2.762, 2.010235], [1.2429, 1.5191, 4.221518], [4.0049, 1.2429, 3.819423], [1.5191, 4.2811, 4.221518], [4.2811, 4.0049, 3.819423], [-0.276167, 0.0, 6.030706], [3.038167, 2.762, 6.030706], [0.0, 0.0, 0.0], [2.762, 2.762, 0.0], [0.0, 0.0, 4.020471], [2.762, 2.762, 4.020471], [2.762, 0.0, 2.010235], [0.0, 2.762, 2.010235], [2.762, 0.0, 6.030706], [0.0, 2.762, 6.030706]]}, "structure_after_relaxing_A": {"symbols": ["O", "O", "O", "O", "O", "O", "O", "O", "O", "O", "O", "O", "Ta", "Sb", "Sb", "Ta", "K", "K", "K", "K"], "cell": [[5.524, 0.0, 0.0], [0.0, 5.524, 0.0], [-0.000206, 0.0, 8.000584]], "positions": [[1.382159, 1.383961, 8.000215], [4.140122, 1.382276, 0.000379], [1.383673, 4.141724, 8.000205], [4.141635, 4.140039, 0.000369], [0.000403, -1.2e-05, 1.998149], [2.761494, 2.761988, 2.002143], [1.378019, 1.379724, 4.000671], [4.144262, 1.378039, 3.999923], [1.379532, 4.145961, 4.000661], [4.145775, 4.144276, 3.999913], [5.523391, 1.2e-05, 6.002435], [2.7623, 2.762012, 5.998441], [0.0, -0.0, 0.0], [2.762, 2.762, 0.0], [-0.000103, -0.0, 4.000292], [2.761897, 2.762, 4.000292], [2.762017, 2.9e-05, 2.000142], [-0.00012, 2.762029, 2.00015], [2.761777, -2.9e-05, 6.000442], [-8.6e-05, 2.761971, 6.000434]]}}], "superlattice": {"thicknesses_A": {"KNbO₃": 22.2, "KTa₀.₅Sb₀.₅O₃": 26.0}, "atoms_held": [1, 3, 6, 8, 11, 14, 17, 20, 23, 26, 29, 31, 34, 36, 39, 42, 45, 48, 51, 53, 56, 59, 63, 66, 70, 73, 76, 79, 82, 85, 89, 92, 95, 98, 102, 105, 108, 111, 115, 118], "structure_before_relaxing_A": {"symbols": ["O", "O", "O", "O", "O", "O", "O", "O", "O", "O", "O", "O", "O", "O", "O", "O", "O", "O", "O", "O", "O", "O", "O", "O", "O", "O", "O", "O", "O", "O", "O", "O", "O", "Nb", "Nb", "Nb", "Nb", "Nb", "Nb", "Nb", "Nb", "Nb", "Nb", "Nb", "K", "K", "K", "K", "K", "K", "K", "K", "K", "K", "K", "O", "O", "O", "O", "O", "O", "O", "O", "O", "O", "O", "O", "O", "O", "O", "O", "O", "O", "O", "O", "O", "O", "O", "O", "O", "O", "O", "O", "O", "O", "O", "O", "O", "O", "O", "O", "O", "O", "O", "Ta", "Ta", "Ta", "Sb", "Sb", "Sb", "Sb", "Sb", "Sb", "Sb", "Ta", "Ta", "Ta", "K", "K", "K", "K", "K", "K", "K", "K", "K", "K", "K", "K", "K"], "cell": [[5.524, 0.0, 0.0], [0.0, 5.524, 0.0], [-0.00067, 0.0, 48.179642]], "positions": [[1.377384, 1.383935, 48.178707], [1.378053, 1.383935, 8.0637], [1.378053, 1.383935, 16.128334], [4.140053, 1.378065, 8.065568], [4.140053, 1.378065, 16.130202], [1.383278, 4.145935, 48.178707], [1.383947, 4.145935, 8.0637], [1.383947, 4.145935, 16.128334], [4.145947, 4.140065, 8.065568], [4.145947, 4.140065, 16.130202], [0.001094, 0.00026, 2.016159], [0.001094, 0.00026, 10.080793], [0.001094, 0.00026, 18.145427], [2.760906, 2.76226, 2.016159], [2.760906, 2.76226, 10.080793], [2.760906, 2.76226, 18.145427], [1.378053, 1.383935, 4.033251], [1.378053, 1.383935, 12.097885], [1.378053, 1.383935, 20.162519], [4.140053, 1.378065, 4.031383], [4.140053, 1.378065, 12.096017], [4.140053, 1.378065, 20.160651], [1.383947, 4.145935, 4.033251], [1.383947, 4.145935, 12.097885], [1.383947, 4.145935, 20.162519], [4.145947, 4.140065, 4.031383], [4.145947, 4.140065, 12.096017], [4.145947, 4.140065, 20.160651], [5.522906, 5.52374, 6.048476], [5.522906, 5.52374, 14.11311], [2.763094, 2.76174, 6.048476], [2.763094, 2.76174, 14.11311], [2.763094, 2.76174, 22.177744], [0.0, 0.0, -0.0], [0.0, 0.0, 8.064634], [0.0, 0.0, 16.129268], [2.762, 2.762, 8.064634], [2.762, 2.762, 16.129268], [0.0, 0.0, 4.032317], [0.0, 0.0, 12.096951], [0.0, 0.0, 20.161585], [2.762, 2.762, 4.032317], [2.762, 2.762, 12.096951], [2.762, 2.762, 20.161585], [2.762119, 2.6e-05, 2.016159], [2.762119, 2.6e-05, 10.080793], [2.762119, 2.6e-05, 18.145427], [5.523881, 2.762026, 2.016159], [-0.000119, 2.762026, 10.080793], [-0.000119, 2.762026, 18.145427], [2.761881, 5.523974, 6.048476], [2.761881, 5.523974, 14.11311], [0.000119, 2.761974, 6.048476], [0.000119, 2.761974, 14.11311], [0.000119, 2.761974, 22.177744], [1.382313, 1.383961, 24.17752], [1.382107, 1.383961, 32.178105], [1.381901, 1.383961, 40.178688], [4.14007, 1.382276, 24.178268], [4.139864, 1.382276, 32.178852], [4.139658, 1.382276, 40.179436], [4.140122, 1.382276, 0.000379], [1.383827, 4.141724, 24.17751], [1.383621, 4.141724, 32.178094], [1.383415, 4.141724, 40.178678], [4.141583, 4.140039, 24.178258], [4.141377, 4.140039, 32.178842], [4.141171, 4.140039, 40.179426], [4.141635, 4.140039, 0.000369], [0.000351, 5.523988, 26.176038], [0.000145, 5.523988, 34.176622], [-6.1e-05, 5.523988, 42.177206], [2.761442, 2.761988, 26.180032], [2.761236, 2.761988, 34.180616], [2.76103, 2.761988, 42.1812], [1.377967, 1.379724, 28.17856], [1.377761, 1.379724, 36.179144], [1.377555, 1.379724, 44.179728], [4.14421, 1.378039, 28.177812], [4.144004, 1.378039, 36.178396], [4.143798, 1.378039, 44.17898], [1.37948, 4.145961, 28.17855], [1.379274, 4.145961, 36.179134], [1.379068, 4.145961, 44.179718], [4.145723, 4.144276, 28.177803], [4.145517, 4.144276, 36.178386], [4.145311, 4.144276, 44.17897], [5.523545, 1.2e-05, 22.17974], [5.523339, 1.2e-05, 30.180324], [5.523133, 1.2e-05, 38.180908], [5.522927, 1.2e-05, 46.181492], [2.762248, 2.762012, 30.17633], [2.762042, 2.762012, 38.176914], [2.761836, 2.762012, 46.177498], [-5.2e-05, 0.0, 24.17789], [-0.000258, 0.0, 32.178473], [-0.000464, 0.0, 40.179058], [2.761948, 2.762, 24.17789], [2.761742, 2.762, 32.178473], [2.761536, 2.762, 40.179058], [2.762, 2.762, 0.0], [-0.000155, 0.0, 28.178181], [-0.000361, 0.0, 36.178766], [-0.000567, 0.0, 44.17935], [2.761845, 2.762, 28.178181], [2.761639, 2.762, 36.178766], [2.761433, 2.762, 44.17935], [2.761965, 2.9e-05, 26.178032], [2.761759, 2.9e-05, 34.178616], [2.761553, 2.9e-05, 42.179199], [-0.000172, 2.762029, 26.178039], [-0.000378, 2.762029, 34.178624], [-0.000584, 2.762029, 42.179208], [2.761931, 5.523971, 22.177748], [2.761725, 5.523971, 30.178332], [2.761519, 5.523971, 38.178916], [2.761313, 5.523971, 46.1795], [-0.000138, 2.761971, 30.178323], [-0.000344, 2.761971, 38.178907], [-0.00055, 2.761971, 46.179492]]}, "structure_after_relaxing_A": {"symbols": ["O", "O", "O", "O", "O", "O", "O", "O", "O", "O", "O", "O", "O", "O", "O", "O", "O", "O", "O", "O", "O", "O", "O", "O", "O", "O", "O", "O", "O", "O", "O", "O", "O", "Nb", "Nb", "Nb", "Nb", "Nb", "Nb", "Nb", "Nb", "Nb", "Nb", "Nb", "K", "K", "K", "K", "K", "K", "K", "K", "K", "K", "K", "O", "O", "O", "O", "O", "O", "O", "O", "O", "O", "O", "O", "O", "O", "O", "O", "O", "O", "O", "O", "O", "O", "O", "O", "O", "O", "O", "O", "O", "O", "O", "O", "O", "O", "O", "O", "O", "O", "O", "Ta", "Ta", "Ta", "Sb", "Sb", "Sb", "Sb", "Sb", "Sb", "Sb", "Ta", "Ta", "Ta", "K", "K", "K", "K", "K", "K", "K", "K", "K", "K", "K", "K", "K"], "cell": [[5.524, 0.0, 0.0], [0.0, 5.524, 0.0], [-0.00067, 0.0, 48.179642]], "positions": [[1.380669, 1.381684, 48.195969], [1.378053, 1.383935, 8.0637], [1.382523, 1.380808, 16.128129], [4.140053, 1.378065, 8.065568], [4.142971, 1.382406, 16.128952], [1.380424, 4.14185, 48.195975], [1.383947, 4.145935, 8.0637], [1.380944, 4.141276, 16.128111], [4.145947, 4.140065, 8.065568], [4.141385, 4.142843, 16.128935], [-0.000158, -4.9e-05, 2.02035], [0.001094, 0.00026, 10.080793], [0.000145, -0.000191, 18.138495], [2.761488, 2.761955, 2.018326], [2.760906, 2.76226, 10.080793], [2.761714, 2.76184, 18.152168], [1.38117, 1.38, 4.039212], [1.378053, 1.383935, 12.097885], [1.380224, 1.380074, 20.151572], [4.143883, 1.381308, 4.038751], [4.140053, 1.378065, 12.096017], [4.143609, 1.380229, 20.151341], [1.379889, 4.142739, 4.039211], [1.383947, 4.145935, 12.097885], [1.380018, 4.143476, 20.151595], [4.142593, 4.143995, 4.038744], [4.145947, 4.140065, 12.096017], [4.143469, 4.143664, 20.151379], [5.523336, 5.524043, 6.053684], [5.522906, 5.52374, 14.11311], [2.76258, 2.76205, 6.040697], [2.763094, 2.76174, 14.11311], [2.761874, 2.761936, 22.169669], [-9.6e-05, -0.000136, 0.007584], [-0.0, 0.0, 8.064634], [-0.0001, -0.000173, 16.131832], [2.762, 2.762, 8.064634], [2.762035, 2.76183, 16.126201], [-0.000122, -1.2e-05, 4.031703], [0.0, 0.0, 12.096951], [-0.000167, -0.000133, 20.160555], [2.761966, 2.761995, 4.033117], [2.762, 2.762, 12.096951], [2.761812, 2.761862, 20.156973], [2.762036, -3.3e-05, 2.02714], [2.762119, 2.6e-05, 10.080793], [2.761847, -0.000184, 18.14259], [5.523869, 2.761917, 2.02715], [-0.000119, 2.762026, 10.080793], [-0.000143, 2.761809, 18.142597], [2.761945, 5.524057, 6.048992], [2.761881, 5.523974, 14.11311], [3.5e-05, 2.762062, 6.048993], [0.000119, 2.761974, 14.11311], [-0.000206, 2.761946, 22.158439], [1.382506, 1.381731, 24.170416], [1.382107, 1.383961, 32.178105], [1.382815, 1.382612, 40.180134], [4.14207, 1.382711, 24.170565], [4.139864, 1.382276, 32.178852], [4.140794, 1.383246, 40.180403], [4.141947, 1.381546, 0.016468], [1.381512, 4.141264, 24.170398], [1.383621, 4.141724, 32.178094], [1.382179, 4.140584, 40.180106], [4.141071, 4.142293, 24.170545], [4.141377, 4.140039, 32.178842], [4.140163, 4.141237, 40.180414], [4.141652, 4.142546, 0.016462], [-5.9e-05, 5.524014, 26.180928], [0.000145, 5.523988, 34.176622], [-0.000503, 5.523862, 42.179525], [2.761755, 2.762019, 26.174964], [2.761236, 2.761988, 34.180616], [2.761304, 2.761862, 42.184151], [1.379008, 1.379632, 28.178423], [1.377761, 1.379724, 36.179144], [1.379045, 1.379275, 44.183033], [4.144256, 1.379215, 28.178223], [4.144004, 1.378039, 36.178396], [4.143815, 1.379492, 44.182915], [1.379472, 4.144892, 28.178447], [1.379274, 4.145961, 36.179134], [1.378794, 4.144092, 44.183011], [4.144692, 4.144423, 28.178216], [4.145517, 4.144276, 36.178386], [4.143644, 4.144306, 44.182923], [5.523678, -2.7e-05, 22.171863], [5.523538, 2e-06, 30.18014], [5.523133, 1.2e-05, 38.180908], [5.523095, -0.000145, 46.180319], [2.762065, 2.762, 30.176225], [2.762042, 2.762012, 38.176914], [2.761113, 2.761862, 46.189108], [-0.000206, 8e-06, 24.178791], [-0.000258, 0.0, 32.178473], [-0.000551, -7.8e-05, 40.179778], [2.761793, 2.761997, 24.172048], [2.761742, 2.762, 32.178473], [2.761505, 2.76193, 40.180881], [2.761858, 2.761867, 0.014692], [-0.000161, 2.8e-05, 28.178728], [-0.000361, 0.0, 36.178766], [-0.000651, -0.000192, 44.181467], [2.761866, 2.762033, 28.177764], [2.761639, 2.762, 36.178766], [2.761323, 2.76181, 44.183896], [2.761824, 4.1e-05, 26.176479], [2.761759, 2.9e-05, 34.178616], [2.761465, -0.000141, 42.182213], [-0.000164, 2.762037, 26.176457], [-0.000378, 2.762029, 34.178624], [-0.000573, 2.761847, 42.182231], [2.761794, 5.52392, 22.158463], [2.761788, 5.524018, 30.178162], [2.761519, 5.523971, 38.178916], [2.761383, 5.523834, 46.190086], [-0.000182, 2.762019, 30.178156], [-0.000344, 2.761971, 38.178907], [-0.000785, 2.761788, 46.190094]]}}, "run_times": ["r²SCAN relaxation of a strained layer in the DFT code, 4 runs (20 atoms): 18 to 36 s each on 16 vCPUs (AMD EPYC).", "r²SCAN bands and permittivity of a strained layer in the DFT code, 2 runs (20 atoms): 71 to 104 s each on 16 vCPUs (AMD EPYC, Intel Xeon).", "r²SCAN, HSE06, dielectric-dependent hybrid and spin–orbit levels of a strained layer in the DFT code, 2 runs (20 atoms): 104 to 163 s each on 16 vCPUs (AMD EPYC).", "r²SCAN relaxation of the superlattice (120 atoms): 138 s on 16 vCPUs (AMD EPYC)."]}